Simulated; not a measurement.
{"formula": "PaOCl2", "space_group": "Pbam", "property": "a calculation that gave no result", "of": {"calculation": "the electrons' response", "settings": {"functional": "hse06"}}, "method": {"name": "the electrons' response in HSE06, for the crystal as relaxed in r²SCAN", "program": "dft"}, "notes": ["The remaining notes are on the crystal's structure and ground state.", "Few compounds of Pa have been made, so a missing competing phase is likelier than usual.", "A partly filled 5f shell has several states in r²SCAN, and a calculation can end in one that is up to 0.1 eV per atom above the lowest, with another gap and another ranking of the magnetic orders.", "r²SCAN puts the filled 5f levels of protactinium too high and the empty ones too low, so the real gap may be much wider than r²SCAN's, as it was by 1.5 to 2 eV in our tests of three dioxides.", "With spin–orbit coupling a gap in r²SCAN is usually too narrow, so it needn't be nearer the real one than the gap without.", "r²SCAN can choose the wrong magnetic order, or give one to a crystal that really has none."], "caution": "The crystal's structure or ground state is in some doubt; see the notes after the results.", "structure": {"cell": {"a": 15.507, "b": 18.087, "c": 4.01}, "sites": [["Pa", "4g", 0.1672, 0.2521, 0], ["Pa", "4g", 0.2166, 0.0285, 0], ["Pa", "4h", 0.1564, 0.6658, 0.5], ["O", "4g", 0.2379, 0.6509, 0], ["O", "4h", 0.2216, 0.2397, 0.5], ["O", "4h", 0.2281, 0.5581, 0.5], ["Cl", "4g", 0.0649, 0.5852, 0], ["Cl", "4g", 0.0737, 0.119, 0], ["Cl", "4g", 0.1355, 0.783, 0], ["Cl", "4g", 0.1754, 0.4054, 0], ["Cl", "4h", 0.0359, 0.2817, 0.5], ["Cl", "4h", 0.1208, 0.9568, 0.5]], "relaxed_in": "r²SCAN", "starting_structure": "a calculated one from the Materials Project"}, "ground_state": {"method": "r²SCAN", "program": "dft", "energy_above_hull_meV_per_atom": 0, "magnetic_order": "antiferromagnetic"}, "notes_on_the_results": {"notes": ["It was stopped before it finished.", "The remaining notes are on the crystal's structure and ground state.", "The ground state's moments on protactinium are the spins alone, without the orbital moments that spin–orbit coupling brings. The real moments on protactinium, and their order, may be quite different, or they may vanish.", "The ground state's band edges weren't searched for again with spin–orbit coupling, so its gap with that may be too wide."]}, "run_times": {"this_calculation": ["HSE06 single point, unfinished (48 atoms, 8 k-points, spin-polarised): 5.0 h on 16 vCPUs (Intel Xeon)."]}}